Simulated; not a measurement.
{"formula": "BaSr3Cu", "space_group": "Pm-3m", "property": "orbital make-up of the electronic states", "method": {"name": "r²SCAN, with Löwdin's projections of the states", "program": "our DFT code", "known_error": "In our tests on 61 crystals, our DFT code and VASP agreed within 0.05 eV on a centre and 1 point on a share nine times in ten, but another choice of orbitals often changes a share by 10 to 60% of itself, and typically moves a centre by 0.1 eV, or by 0.3 for an early metal's d and 0.7 for a metal's p."}, "notes": ["Our DFT code projects the states on free atoms' orbitals, made orthogonal by Löwdin's method, and our own script averages over energy, so counts and shares are approximate.", "A shell's centre is the mean energy of the middle 80% of its filled states, over all its element's atoms, and its marks are the means around their 10% and 90% points. Its count includes its share of the bonds, so a formally empty shell has one too.", "Energies are from the Fermi level, and states are counted down to −12 eV, or −17 for Ba 5p. A shell may have gaps between its marks, so its centre is a mean and needn't be a level. Weight in a distant band can pull a mark far out, and the centre too.", "Densities of states are of both spins, and are converged to about 5%, except beside narrow peaks and in dips. Those at the Fermi level are averaged over about 0.1 eV, so beside a steep edge they take in its tail.", "The rest of the states lies in shells that aren't named, such as most elements' outer s, or in no orbital, as between the atoms. Most metals' empty p shells aren't projected on, so their neighbours' counts and shares take in part of that weight.", "The empty d shells of Ba and Sr are projected on for the shares, and not for the counts.", "The d shells of Ba and Sr are wide enough to take in part of the neighbours' states, so their weight at the Fermi level can be too high.", "These states are calculated without spin–orbit coupling, which would split Ba 5p."], "structure": {"cell": {"a": 6.213}, "sites": [["Ba", "1a", 0, 0, 0], ["Sr", "3c", 0, 0.5, 0.5], ["Cu", "1b", 0.5, 0.5, 0.5]], "relaxed_in": "r²SCAN", "starting_structure": "a calculated one from the Alexandria database"}, "values": {"filled_shells": {"Ba 5p": {"electrons_per_atom": 6.0, "centre_eV": -14.9, "lower_mark_eV": -14.9, "upper_mark_eV": -14.9}, "Cu 3d": {"electrons_per_atom": 9.9, "centre_eV": -3.02, "lower_mark_eV": -3.1, "upper_mark_eV": -3.0}}, "states_at_the_fermi_level_per_eV_per_atom": 0.81, "mean_states_per_eV_per_atom_in_ranges_from_the_fermi_level": {"−1.5 to 0 eV": 0.69, "−0.3 to 0 eV": 0.74, "0 to 0.3 eV": 1.22, "0 to 1.5 eV": 1.52}, "shares_at_the_fermi_level_percent": {"Sr 4d": 48, "Ba 5d": 34, "Cu 3d": 1, "the rest": 17}, "states_at_the_fermi_level_per_eV_per_atom_of_its_element": {"Ba 5d": 1.39, "Sr 4d": 0.65, "Cu 3d": 0.029}}, "ground_state": {"method": "r²SCAN", "program": "our DFT code", "energy_above_hull_meV_per_atom": 56, "magnetic_order": "none"}, "notes_on_the_results": {"notes": ["Within 1.5 eV of the Fermi level the density of states, per eV and atom and averaged over about 0.1 eV, is highest (1.89) at +1.10 eV. Within 1.5 eV of the Fermi level it is lowest (0.41) at −1.35 eV."]}, "run_times": {"this_property": ["Our DFT code, r²SCAN single point with density of states, 2 runs (5 atoms, 6×6×6 k-mesh, 11×11×11 k-mesh for the density of states): 20 to 25 s each on 4 vCPUs.", "Of these, the runs added for the analysis of the shells (methods run: r²SCAN) used 80 vCPU-seconds.", "Of these, the runs added for the analysis of the Fermi level (methods run: r²SCAN) used 1.7 vCPU-minutes.", "A calculation may also rest on runs that weren't added for it."]}}